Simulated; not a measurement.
{"formula": "HoFe6Ga6", "space_group": "Immm", "property": "relaxed structure and formation energy", "method": {"name": "r²SCAN", "program": "our DFT code", "known_error": "On magnetic metals in our tests, it missed measured formation enthalpies by 0.08 eV per atom and volumes by 2% on average. Its competing phases and elements may have used one too. Put on one zero, their energies agreed within 0.13 meV per atom in nine of ten, but about one magnetic run in fifty ended in another state."}, "notes": ["A learned potential took the relaxation's first steps, and DFT finished it. No distortion of lower symmetry was looked for, except any that an order of spins or orbitals brings, so the crystal may be unstable against one.", "The hull is built from a list of measured and predicted phases of these elements, in the same method. Most of those were relaxed by a learned potential and then loosely by DFT, which in a few left the potential's cell as it was.", "The states at the Fermi level are averaged over about 0.1 eV.", "A label such as Fe1 counts that element's sites, in the structure's order.", "Ho is calculated as trivalent, with its 4f electrons held in the core, so their moment and levels are left out. Its PAW file is pslibrary's, regenerated with an added f projector that was set by agreement with VASP.", "Holding 4f in the core leaves false steps in formation energy from one lanthanide to the next. The energy above the hull mostly cancels these steps. r²SCAN puts the magnetic metals Cr, Fe and Co too low in energy beside many of their compounds, so one that has been made can seem unstable, most of all where that element is among its competing phases. In our tests, the formation energies of CoSb, Co₂P, Zr₂Co, HfCo₂, FeGe, FeSi and Cr₃Si lay about 0.1 to 0.2 eV per atom above measured ones, but those of Pt's alloys with Cr or Fe (CrPt₃, FePt, FePt₃ and Fe₃Pt) lay about as far below. A frozen 4f shell overstates the lanthanides' contraction. In our r²SCAN tests against measured cells, insulators' volumes were typically 2% too large with Pr or Nd and 1 to 2% too small with Dy to Tm, against 0.5% too large with Y, La or Lu.", "r²SCAN can give a metal moments that are too large, or that the real one lacks, and can choose the wrong order."], "structure": {"cell": {"a": 5.003, "b": 8.536, "c": 8.606}, "sites": [["Ho", "2a", 0, 0, 0], ["Fe", "4h", 0, 0.258, 0.5], ["Fe", "8k", 0.25, 0.25, 0.25], ["Ga", "4g", 0, 0.3332, 0], ["Ga", "4i", 0, 0, 0.3453], ["Ga", "4j", 0.5, 0, 0.1869]], "relaxed_in": "r²SCAN", "before_relaxation": {"source": "a calculated one from the Materials Project", "space_group": "Immm", "cell": {"a": 5.005, "b": 8.529, "c": 8.603}, "sites": [["Ho", "2a", 0, 0, 0], ["Fe", "4h", 0, 0.2576, 0.5], ["Fe", "8k", 0.25, 0.25, 0.25], ["Ga", "4g", 0, 0.3334, 0], ["Ga", "4i", 0, 0, 0.3451], ["Ga", "4j", 0.5, 0, 0.1867]]}}, "values": {"formation_energy_eV_per_atom": -0.283, "energy_above_hull_meV_per_atom": 0, "band_gap_eV": 0.0, "states_at_fermi_level_per_eV_per_atom": 0.4, "unenhanced_sommerfeld_coefficient_mJ_per_K2_per_mol_of_atoms": 0.94, "density_g_per_cm3": 8.3, "volume_Å3_per_atom": 14.14, "magnetic_order_without_4f_moments": "ferromagnetic", "kind_of_order_is_decided_in_this_method": true, "net_moment_without_4f_moments_μB_per_formula_unit": 13.07, "dimensions_of_bonding": 3, "is_polar": false, "nearest_neighbours_Å": {"Fe–Fe": 2.49, "Fe–Ga": 2.53, "Ho–Ga": 2.84}, "neighbours": {"Ho": "8 Ga (2 at 2.84 and 6 at 2.97 Å) and 12 Fe (4 at 3.24 and 8 at 3.28 Å)", "Fe1": "4 Fe at 2.49 Å, 6 Ga (2 at 2.57 and 4 at 2.62 Å) and 2 Ho at 3.24 Å [distorted icosahedron]", "Fe2": "4 Fe (2 at 2.49 and 2 at 2.50 Å), 6 Ga (2 at 2.53, 2 at 2.59 and 2 at 2.61 Å) and 2 Ho at 3.28 Å [icosahedron]", "Ga1": "6 Fe (4 at 2.59 and 2 at 2.62 Å), 1 Ho at 2.84 Å and 7 Ga (1 at 2.85, 2 at 3.05 and 4 at 3.17 Å)", "Ga2": "6 Fe (2 at 2.57 and 4 at 2.61 Å), 7 Ga (1 at 2.66, 2 at 2.85 and 4 at 3.17 Å) and 1 Ho at 2.97 Å", "Ga3": "6 Fe (4 at 2.53 and 2 at 2.62 Å), 5 Ga (2 at 2.85, 2 at 3.05 and 1 at 3.22 Å) and 2 Ho at 2.97 Å"}, "lowest_mixture_of_other_formulas": [{"formula": "Fe3Ga", "space_group": "Pm-3m", "share_of_atoms": 0.538, "formation_energy_eV_per_atom": -0.126, "structure_is_from": "the Materials Project"}, {"formula": "HoFeGa5", "space_group": "P4/mmm", "share_of_atoms": 0.404, "formation_energy_eV_per_atom": -0.391, "structure_is_by_analogy": true}, {"formula": "HoGa2", "space_group": "P6/mmm", "share_of_atoms": 0.058, "formation_energy_eV_per_atom": -0.751, "structure_is_from": "the Materials Project"}], "energy_above_that_mixture_meV_per_atom": -14}, "notes_on_the_results": {"notes": ["The formation energy is relative to hcp Ho (taken without spin, though weak 5d moments would lower it by about 20 meV per atom), ferromagnetic bcc Fe and α-Ga.", "Learned potentials relaxed some other structures of this formula and put them higher, and DFT didn't calculate them. The nearest is in space group Fmmm, and is estimated to lie about 115 meV per atom higher.", "The relaxed crystal is itself among the listed phases, one from the Materials Project, and the Materials Project or the COD lists a sample in its space group."]}, "run_times": {"relaxation_and_ground_state": ["The learned potential PET-OMat, first guess at the structure, which DFT may not use (13 atoms): 7 s on 4 vCPUs (AMD EPYC).", "Our DFT code, r²SCAN single point, 2 runs (13 atoms): 13 s (45 k-points, spin-polarised) and 16 s (256 k-points, light settings) on 4 vCPUs (AMD EPYC).", "Our DFT code, r²SCAN single point, 14 runs (spin-polarised): from 13 s (13 atoms, 256 k-points, light settings) to 2.8 min (52 atoms, 144 k-points) on 16 vCPUs (AMD EPYC), summing to 8.9 min.", "Our DFT code, r²SCAN relaxation, 5 runs (spin-polarised): from 20 s (13 atoms, 256 k-points, 5 steps) to 4.5 min (26 atoms, 108 k-points, 6 steps) on 16 vCPUs (AMD EPYC), summing to 9.2 min.", "Our DFT code, r²SCAN single point, 2 runs (spin-polarised, light settings): 61 s (13 atoms, 256 k-points) and 4.2 min (26 atoms, 128 k-points) on 16 vCPUs (AMD EPYC).", "Our DFT code, r²SCAN single point with band energies (13 atoms, 576 k-points, bands at 228 k-points, spin-polarised): 44 s on 16 vCPUs (AMD EPYC).", "Together these used 6.4 vCPU-hours."]}}